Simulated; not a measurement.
{"formula": "ThV2O6(SeO3)", "space_group": "Pbcm", "property": "refractive index and optical absorption", "method": {"name": "r²SCAN by independent particles, moved to HSE06's gap, without excitons, local fields, phonons or spin–orbit coupling", "program": "dft", "known_error": "In our tests on 54 crystals with direct gaps over 1.2 eV, it missed the refractive index measured below the gap by 3% on average, while Abbe numbers were about a quarter too high, and absorption near the edge was often only half the measured."}, "notes": ["The onsets share the error of HSE06's gap. In our tests on 25 oxides of early transition metals to which it gave 2 to 4 eV, HSE06 missed the measured gap, mostly an edge of absorption, by 0.4 eV on average, and was usually too wide.", "Coordinates of k are in the reciprocal axes of the conventional cell.", "The remaining notes are on the crystal's structure and ground state.", "In our tests on thirteen oxides of pentavalent V, the gap in r²SCAN was from 13% narrower than the measured one to 30% wider, and more often wider."], "values": {"refractive_index_at_long_wavelengths": 2.11, "electronic_permittivity": 4.47, "refractive_index_at_589_nm": 2.18, "refractive_index_at_589_nm_by_polarisation": {"along a": 2.18, "along b": 2.24, "along c": 2.13}, "birefringence_at_long_wavelengths": 0.095, "birefringence_at_589_nm": 0.102, "abbe_number": 21, "onset_of_direct_absorption_at_1_per_μm_eV": 3.73, "onset_above_band_gap_eV": 0.09, "onset_of_direct_absorption_at_10_per_μm_eV": 4.38, "direct_absorption_at_589_nm_per_μm": 0, "efficiency_of_an_ideal_solar_cell_0.5_μm_thick_by_direct_absorption_percent": 0.5}, "structure": {"cell": {"a": 6.873, "b": 14.521, "c": 7.153}, "sites": [["Th", "4d", 0.1457, 0.0458, 0.25], ["V", "4c", 0.4396, 0.25, 0], ["V", "4d", 0.1971, 0.7704, 0.25], ["Se", "4d", 0.307, 0.456, 0.25], ["O", "4c", 0.7227, 0.25, 0], ["O", "4d", 0.0268, 0.6905, 0.25], ["O", "4d", 0.1007, 0.8746, 0.25], ["O", "4d", 0.4791, 0.0117, 0.25], ["O", "4d", 0.4861, 0.7777, 0.25], ["O", "8e", 0.1745, 0.5105, 0.0749], ["O", "8e", 0.3028, 0.1597, 0.0475]], "relaxed_in": "r²SCAN", "starting_structure": "a measured one from the Crystallography Open Database"}, "ground_state": {"method": "r²SCAN", "program": "dft", "energy_above_hull_meV_per_atom": 6, "magnetic_order": "none"}, "notes_on_the_results": {"notes": ["Every transition is moved up by 1.09 eV, which makes the least direct gap 3.66 eV, as in HSE06. The band gap in HSE06 is 3.63 eV, and without phonons nothing is absorbed between the two.", "The transition across r²SCAN's least direct gap, at a point near k = (0.14, 0, 0.27), is forbidden or nearly so: its Kane energy 2|p|²/m is under 0.01 eV. The first transition at that point whose mean Kane energy is 1 eV or more lies 1.80 eV higher.", "The polarisations' onsets lie close together: their spread, from where one reaches 1 per μm to where all do, is 0.02 eV.", "Up to 11 eV, the mean ε₂, smoothed by 0.1 eV, has peaks of 5.6 at 6.2 eV, 5.8 at 7.9 eV and 5.0 at 8.5 eV."]}, "run_times": {"this_property": ["HSE06 single point with band energies (52 atoms, 18 k-points, bands at 9 k-points): 79 s on 32 vCPUs (Intel Xeon).", "r²SCAN single point with independent-particle optics (52 atoms, 24 k-points, 457 bands, k·p interpolation between the k-points): 2.2 min on 16 vCPUs (Intel Xeon).", "r²SCAN single point with independent-particle optics (52 atoms, 24 k-points, 1 k-point for the optics, 169 empty bands): 26 s on 16 vCPUs (AMD EPYC).", "Together these used 85 vCPU-minutes."]}}